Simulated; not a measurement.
{"formula": "Mn3V2O8", "space_group": "Cmce", "property": "relaxed structure and formation energy", "method": {"name": "r²SCAN+U (U = 1.7 eV on Mn and 1 eV on V)", "program": "dft", "known_error": "On oxides and halides with a U in our tests, it missed measured formation enthalpies by 0.03 eV per atom and volumes by 1% on average. Its competing phases and elements may have used any of our builds. Put on one zero, their energies agreed within 0.13 meV per atom in nine of ten, but about one magnetic run in fifty ended in another state."}, "notes": ["A learned potential took the relaxation's first steps, and DFT finished it. No distortion of lower symmetry was looked for, except any that an order of spins or orbitals brings, so the crystal may be unstable against one.", "The hull is built from a list of measured and predicted phases of these elements, in the same method. Most of those were relaxed by a learned potential and then loosely by DFT, which in a few left the potential's cell as it was.", "The energies of the metals with a U, and of O₂, F₂ and Cl₂, each have a shift that is fitted to measured formation enthalpies.", "A label such as Mn1 counts that element's sites, in the structure's order.", "The formation energy is relative to Mn's fitted energy, V's fitted energy and O₂'s fitted energy.", "Our list of phases has no other structure of this formula, so none was compared.", "A non-collinear magnetic order, of which none was calculated, may be lower.", "In our tests on oxides of divalent Mn or Ni, the gap in r²SCAN with a U was mostly too narrow, by up to 1.8 eV.", "r²SCAN+U can choose the wrong magnetic order, or give one to a crystal that really has none."], "caution": "Some of these results are doubtful; see the notes after them.", "structure": {"cell": {"a": 6.223, "b": 11.736, "c": 8.473}, "sites": [["Mn", "4a", 0, 0, 0], ["Mn", "8e", 0.25, 0.1365, 0.25], ["V", "8f", 0, 0.121, 0.6188], ["O", "8f", 0, 0.0018, 0.7499], ["O", "8f", 0, 0.2466, 0.7235], ["O", "16g", 0.2239, 0.1173, 0.5027]], "relaxed_in": "r²SCAN+U (U = 1.7 eV on Mn and 1 eV on V)", "before_relaxation": {"source": "a measured one from the Crystallography Open Database", "space_group": "Cmce", "cell": {"a": 6.26, "b": 11.725, "c": 8.494}, "sites": [["Mn", "4a", 0, 0, 0], ["Mn", "8e", 0.25, 0.1376, 0.25], ["V", "8f", 0, 0.1205, 0.6217], ["O", "8f", 0, 0.0003, 0.7504], ["O", "8f", 0, 0.2435, 0.7234], ["O", "16g", 0.2198, 0.1174, 0.5073]]}}, "values": {"formation_energy_eV_per_atom": -2.301, "energy_above_hull_meV_per_atom": 0, "band_gap_eV": 2.02, "gap_is_direct": false, "least_direct_gap_eV": 2.06, "density_g_per_cm3": 4.24, "volume_Å3_per_atom": 11.9, "magnetic_order": "ferrimagnetic", "kind_of_order_is_decided_in_this_method": false, "net_moment_μB_per_formula_unit": 5.0, "dimensions_of_bonding": 3, "is_polar": false, "nearest_neighbours_Å": {"V–O": 1.71, "Mn–O": 2.09}, "neighbours": {"Mn1": "6 O (2 at 2.12 and 4 at 2.20 Å) [MnO₆ octahedron, angles 77 to 103°]", "Mn2": "6 O (2 at 2.09, 2 at 2.16 and 2 at 2.25 Å) [MnO₆ octahedron, angles 83 to 98°]", "V": "4 O (2 at 1.71, 1 at 1.72 and 1 at 1.79 Å) [VO₄ tetrahedron]", "O1": "1 V at 1.79 Å and 3 Mn (1 at 2.12 and 2 at 2.25 Å)", "O2": "1 V at 1.72 Å and 2 Mn at 2.09 Å", "O3": "1 V at 1.71 Å and 2 Mn at 2.16 and 2.20 Å"}, "shortest_distances_of_other_pairs_Å": {"Mn–Mn": 3.08, "Mn–V": 3.43, "V–V": 3.48}, "lowest_mixture_of_other_formulas": [{"formula": "Mn2V2O7", "space_group": "C2/m", "share_of_atoms": 0.677, "formation_energy_eV_per_atom": -2.33}, {"formula": "Mn5VO8", "space_group": "C2/m", "share_of_atoms": 0.287, "formation_energy_eV_per_atom": -2.155, "structure_is_from": "the Materials Project"}, {"formula": "MnV2O4", "space_group": "I4_1/a", "share_of_atoms": 0.036, "formation_energy_eV_per_atom": -2.418, "structure_is_from": "the Materials Project"}], "energy_above_that_mixture_meV_per_atom": -18}, "measured": ["Measured at an unlisted temperature: a = 6.260 Å, b = 11.725 Å and c = 8.494 Å (Clemens et al., Journal of Solid State Chemistry, 2011; COD 1563129). The relaxed volume is 0.7% smaller. In the measured cell, the relaxed fractional coordinates put every atom within 0.05 Å of its measured place.", "Measured: volume 11.99 Å³/atom (diffraction)."], "notes_on_the_results": {"notes": ["Through its 6 O, each Mn shares edges with 4 Mn, and corners with 6 V. Through its 4 O, V shares corners with 9 Mn.", "The relaxed crystal is itself among the listed phases, one from the Materials Project, and the Materials Project or the COD lists a sample in its space group.", "The magnetic order is undecided, since the lowest states are too close to rank with confidence.", "The gap depends on the order: in r²SCAN+U and on the same k-points, another state, with opposed spins and no net moment, has a gap that is 0.27 eV wider.", "Occupations of the d shells' natural orbitals, out of 1 for each spin, with U = 1.7 eV on Mn and 1 eV on V: Mn1, majority 0.99 × 3, 0.97 × 2 and minority 0.10, 0.08, 0.03 × 3; Mn2, majority 0.99 × 3, 0.97 × 2 and minority 0.10, 0.09, 0.03 × 3; V, majority 0.36 × 2, 0.34, 0.31, 0.30 and minority 0.35, 0.33, 0.32, 0.28 × 2.", "The band gap is indirect, from the zone-boundary point k = (0, 1, 0) to a point near k = (0.57, 0.04, 0.5). Both edges of the gap belong to the majority spin. The least direct gap within one spin lies at the zone-boundary point k = (0, 1, 0). Here k is in the reciprocal axes of the conventional cell."]}, "run_times": {"relaxation_and_ground_state": ["The learned potential PET-OMat, first guess at the structure, which DFT may not use (26 atoms): 8 s on 4 vCPUs (AMD EPYC).", "r²SCAN+U single point, 8 runs (spin-polarised): from 16 s (26 atoms, 36 k-points, light settings) to 1.7 min (52 atoms, 72 k-points) on 4 vCPUs, summing to 4.9 min.", "r²SCAN+U single point, 16 runs (spin-polarised): from 8 s (26 atoms, 36 k-points, light settings) to 22 s (26 atoms, 144 k-points) on 16 vCPUs (AMD EPYC), summing to 3.5 min.", "r²SCAN+U relaxation (26 atoms, 36 k-points, spin-polarised, 6 steps): 46 s on 4 vCPUs (Intel Xeon 6975P-C).", "r²SCAN+U relaxation, 2 runs (spin-polarised, 5 steps): 22 s (26 atoms, 36 k-points) and 80 s (52 atoms, 18 k-points) on 16 vCPUs (Intel Xeon).", "r²SCAN+U single point with band energies, 2 runs (26 atoms, 144 k-points, spin-polarised): 44 s (bands at 10 k-points) and 53 s (bands at 57 k-points) on 4 vCPUs (AMD EPYC 9R45).", "r²SCAN+U single point with band energies (26 atoms, 144 k-points, bands at 18 k-points, spin-polarised): 15 s on 16 vCPUs (AMD EPYC).", "Together these used 1.9 vCPU-hours."]}}